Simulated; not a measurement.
{"formula": "Cs3Rb3CdBr8", "space_group": "R-3m", "property": "relaxed structure and formation energy", "method": {"name": "r²SCAN+rVV10", "program": "dft"}, "notes": ["A learned potential took the relaxation's first steps, and DFT finished it. No distortion of lower symmetry was looked for, except any that an order of spins or orbitals brings, so the crystal may be unstable against one.", "The hull is built from a list of measured and predicted phases of these elements, in the same method. Most of those were relaxed by a learned potential and then loosely by DFT, which in a few left the potential's cell as it was.", "A label such as Br1 counts that element's sites, in the structure's order.", "The formation energy is relative to bcc Cs, bcc Rb, hcp Cd and solid Br₂.", "Our list of phases has no other structure of this formula, so none was compared.", "The gap of a halide in r²SCAN+rVV10 is typically 25 to 35% too narrow, by our tests."], "structure": {"cell": {"a": 9.635, "c": 24.693}, "sites": [["Cs", "9d", 0.5, 0, 0.5], ["Rb", "9e", 0.5, 0, 0], ["Cd", "3a", 0, 0, 0], ["Br", "6c", 0, 0, 0.2556], ["Br", "18h", 0.1391, 0.8609, 0.0654]], "relaxed_in": "r²SCAN+rVV10", "before_relaxation": {"source": "a calculated one from the Alexandria database", "space_group": "R-3m", "cell": {"a": 9.904, "c": 24.931}, "sites": [["Cs", "9d", 0.5, 0, 0.5], ["Rb", "9e", 0.5, 0, 0], ["Cd", "3a", 0, 0, 0], ["Br", "6c", 0, 0, 0.2551], ["Br", "18h", 0.1378, 0.8622, 0.065]]}}, "values": {"formation_energy_eV_per_atom": -1.793, "energy_above_hull_meV_per_atom": 54, "cohesive_energy_eV_per_atom": 2.99, "band_gap_eV": 3.89, "gap_is_direct": false, "least_direct_gap_eV": 3.93, "density_g_per_cm3": 3.53, "volume_Å3_per_atom": 44.11, "magnetic_order": "none", "dimensions_of_bonding": 3, "is_polar": false, "nearest_neighbours_Å": {"Cd–Br": 2.83, "Rb–Br": 3.38, "Cs–Br": 3.54}, "neighbours": {"Cs": "6 Br (2 at 3.54 and 4 at 3.59 Å) [CsBr₆ octahedron, angles 68 to 112°]", "Rb": "6 Br (2 at 3.38 and 4 at 3.44 Å) [RbBr₆ octahedron, angles 71 to 109°]", "Cd": "6 Br at 2.83 Å [CdBr₆ octahedron]", "Br1": "3 Rb at 3.38 Å and 3 Cs at 3.54 Å", "Br2": "1 Cd at 2.83 Å, 2 Rb at 3.44 Å and 2 Cs at 3.59 Å"}, "lowest_mixture_of_other_formulas": [{"formula": "Rb4CdBr6", "space_group": "R-3c", "share_of_atoms": 0.55, "formation_energy_eV_per_atom": -1.758, "structure_is_from": "the Materials Project"}, {"formula": "CsBr", "space_group": "Pm-3m", "share_of_atoms": 0.367, "formation_energy_eV_per_atom": -2.06, "structure_is_from": "the Materials Project"}, {"formula": "CsCdBr3", "space_group": "P6_3/mmc", "share_of_atoms": 0.083, "formation_energy_eV_per_atom": -1.498, "structure_is_from": "the Materials Project"}], "energy_above_that_mixture_meV_per_atom": 54}, "notes_on_the_results": {"notes": ["No moments survive from a start with parallel spins.", "The band gap is indirect, from the zone-boundary point k = (0, 0.5, 1) to Γ. The least direct gap lies at Γ. Here k is in the reciprocal axes of the conventional cell."], "on_the_method": {"known_error": "On compounds with a large volume per atom in our tests, it missed measured formation enthalpies by 0.06 eV per atom and volumes by 1.7% on average. Its competing phases and elements may have used any of our builds. Put on one zero, their energies agreed within 0.13 meV per atom in nine of ten, but about one magnetic run in fifty ended in another state."}}, "run_times": {"relaxation_and_ground_state": ["The learned potential PET-MAD, first guess at the structure, which DFT may not use (15 atoms): 17 s on 4 vCPUs (AMD EPYC).", "r²SCAN+rVV10 single point (15 atoms, 16 k-points, spin-polarised): 25 s on 4 vCPUs (Intel Xeon).", "r²SCAN+rVV10 relaxation, 2 runs (15 atoms): 11 s (4×4×4 k-mesh, 2 steps) and 12 s (16 k-points, 5 steps) on 16 vCPUs (Intel Xeon).", "r²SCAN+rVV10 single point with band energies, 2 runs (15 atoms, 16 k-points): 17 s (bands at 22 k-points) and 21 s (bands at 26 k-points) on 16 vCPUs (Intel Xeon).", "Together these used 19 vCPU-minutes."]}}